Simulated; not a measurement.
{"formula": "LaY2MgCo", "space_group": "P4/mmm", "property": "electric field gradients and quadrupole couplings", "method": {"name": "r²SCAN", "program": "dft", "known_error": "In our tests on 74 crystals, none a known magnet or with a U, 83 quadrupole couplings lay typically 10% from the measured ones, but small ones can be far off, and in four salts with nearly degenerate d orbitals Fe's Mössbauer splittings were mostly 1.6 to 3 times too large."}, "notes": ["The gradients are for atoms at rest. Vzz is the tensor's principal value of largest size. A coupling is the size of eQVzz/h, for the isotope's tabulated quadrupole moment Q (Stone, IAEA, INDC(NDS)-0833, 2021).", "The gradients are those of the magnetic state, whose order, uneven filling of the orbitals or slight distortion can give a site a gradient or an asymmetry that the structure's symmetry forbids. Where it makes a site's atoms differ, the largest is given. An NQR line leaves out the hyperfine field of that order, which would split it.", "The remaining notes are on the crystal's structure and ground state.", "r²SCAN puts the magnetic metals Cr, Fe and Co too low in energy beside many of their compounds, so one that has been made can seem unstable, most of all where that element is among its competing phases."], "caution": "Some of these results are doubtful; see the notes after them.", "values": {"sites": {"La": {"Vzz_1e21_V_per_m2": 12.6, "asymmetry": 0.0, "isotope": "139La", "quadrupole_coupling_size_MHz": 62.7, "highest_NQR_line_MHz": 13.4}, "Y": {"Vzz_1e21_V_per_m2": -9.16, "asymmetry": 0.38}, "Mg": {"Vzz_1e21_V_per_m2": 0.28, "asymmetry": 0.0, "isotope": "25Mg", "quadrupole_coupling_size_MHz": 1.34, "highest_NQR_line_MHz": 0.402}, "Co": {"Vzz_1e21_V_per_m2": 5.31, "asymmetry": 0.0, "Vzz_axis": "along c (towards a neighbouring La)", "isotope": "59Co", "quadrupole_coupling_size_MHz": 53.9, "highest_NQR_line_MHz": 11.6}}}, "structure": {"cell": {"a": 5.344, "c": 5.165}, "sites": [["La", "1a", 0, 0, 0], ["Y", "2e", 0, 0.5, 0.5], ["Mg", "1c", 0.5, 0.5, 0], ["Co", "1b", 0, 0, 0.5]], "relaxed_in": "r²SCAN", "starting_structure": "a calculated one from the Alexandria database"}, "ground_state": {"method": "r²SCAN", "program": "dft", "energy_above_hull_meV_per_atom": 114, "magnetic_order": "ferromagnetic", "kind_of_order_is_decided_in_this_method": false}, "notes_on_the_results": {"notes": ["By Löwdin's projections, Co's d orbitals hold 8.02 electrons, and dxy + dx²−y² − (dxz + dyz)/2 − dz² is +0.03, with z along the axis of Vzz. These counts move charge from anions to cations, so they compare only between sites with like neighbours, and to about 0.03 electron. A positive imbalance makes Vzz more positive, but uneven p orbitals, which aren't counted, often outweigh it.", "At La, Y and Mg, a coarser mesh of k-points may change the gradient by up to a quarter, or by 0.04 × 10²¹ V/m² where it is small.", "The remaining notes are on the crystal's structure and ground state.", "The magnetic order is undecided, since the lowest states are too close to rank with confidence. DFT often gives a metal weak moments that the real one lacks, so this one's may not be real."]}, "run_times": {"this_property": ["r²SCAN single point with electric field gradients (5 atoms, 2,662 k-points, spin-polarised): 78 s on 16 vCPUs (Intel Xeon).", "r²SCAN single point with electric field gradients (5 atoms, 1,296 k-points, spin-polarised): 2.5 min on 4 vCPUs (Intel Xeon).", "r²SCAN single point (5 atoms, 588 k-points, spin-polarised): 2.0 min on 4 vCPUs (Intel Xeon).", "Together these used 39 vCPU-minutes."]}}